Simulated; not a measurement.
{"material": "Pd₂Ge on ZnO(0001)", "family": "contacts to zinc oxide and gallium oxide", "design": {"semiconductor": "ZnO", "face": "(0001)", "contact": "Pd2Ge"}, "name": "Pd₂Ge on ZnO(0001)", "semiconductor": "ZnO", "semiconductor_face": "(0001)", "contact": "Pd2Ge", "contact_structure": "Fe₂P type", "contact_space_group": "P-62m", "spin": "none, so any magnetic order is left out", "terminating_element": null, "segregated_element": null, "method": "Periodic cells of alternating semiconductor and contact, each with two interfaces and its own orientation of the contact, which takes the strain. The learned potential PET-MAD chose each cell's endings and arrangement. Our DFT code then relaxed all but the semiconductor's middle in r²SCAN (PAW, 480 eV). A barrier joins r²SCAN's Fermi level to the bulk's HSE06 band edges through the electrostatic potential in that middle, with spin–orbit coupling in the valence edge. It is the named face's, and the interface energy is the mean of that face's and the opposite one's. The interface energy is against the bulk semiconductor and the strained contact, whose strain energy is the learned potential's, at the chemical potentials given, which are in the middle of any range that is left free, and against the pure element for any added atoms. That with no reservoir has each cell at the potentials that favour it least, of those that the two crystals allow. A relaxation has settled once its forces are under 0.12 eV/Å and the next step promises under 0.03 eV, or once they are under 0.35 eV/Å and two steps have gained under 0.03 eV.", "check_against_measurements": {"summary": "This method failed its comparison with measurements on such contacts. Against published electron barriers of 28 contacts on ZnO and β-Ga₂O₃, it was 0.57 eV off (root mean square), and 0.28 eV too low on average. The difference between two contacts was 0.75 eV off, which is worse than the 0.25 eV of predicting none, as it makes barriers vary with the metal far more than measured ones do. Compounds and interface energies are unchecked. That comparison came before the search was made to favour stoichiometric faces, and a rerun of most of its cases was still worse than predicting none. The calculated gaps of ZnO and β-Ga₂O₃ are only 2.50 and 4.19 eV, against a measured 3.35 (as quoted in Allen's thesis, University of Canterbury, 2008) and 4.88 (as quoted by Mock et al., Physical Review B 96, 245205, 2017), so hole barriers are probably too low. So these values are this method's, and aren't known to be a real contact's.", "properties": {}}, "notes": ["with one cell, the barrier is that of the arrangement found, and another search could give a different one", "on this polar face the barrier is rough, as the potential's slope in the semiconductor's middle is followed in a straight line to the face", "every interface is clean and at 0 K; the search lets the outer 3 to 4 Å of each crystal mix, which for a reactive metal can take up most or all of the contact, as that may be only 11 Å thick", "the search is short and can miss the lowest arrangement, and the barriers have no image lowering or band bending", "the k-mesh is shifted to leave out the zone's centre, so states at a band's very edge aren't sampled; a negative barrier means that the Fermi level lies in the band, and its size is rough", "VASP supplied the band edges' small steps from the k-mesh to the true extrema, and the spin–orbit shift", "in choosing the cells, any more or less O than a stoichiometric face has was priced at whichever end of the semiconductor's range of chemical potentials favours it least", "the search could add or remove outer atoms, so the element that meets the contact needn't be the one that usually ends this face"], "caution": "Some of these results are doubtful; see the notes after them.", "electron_barrier_eV": 0.18, "hole_barrier_eV": 2.32, "hse06_band_gap_eV": 2.5, "interface_energy_J_per_m2": 1.41, "interface_energy_with_no_reservoir_J_per_m2": 1.41, "values_are": "means over the cells", "cells_without_a_result": 0, "barrier_standard_error_eV": 0.27, "barrier_standard_error_is": "from the 0.27 eV by which such a contact's cells usually scatter", "chemical_potentials_against_the_elements_eV": {"Zn": -1.64, "O": -1.64, "Pd": -0.4, "Ge": -0.8}, "cells": [{"contact_face": "(0001)", "contact_strains_percent": [-3.1, -3.1], "area_angstrom2": 36.3, "formula": "Ge12O36Pd24Zn36", "electron_barrier_eV": 0.18, "hole_barrier_eV": 2.32, "interface_energy_J_per_m2": 1.41, "rough_electron_barrier_at_the_opposite_face_eV": 0.42, "k_mesh": [6, 6, 1], "largest_force_eV_per_angstrom": 0.071, "relaxation_settled": true, "thickest_mixed_layer_angstrom": 0.0, "contact_atoms": 36, "contact_atoms_over_3.6_angstrom_from_the_semiconductors": 27, "structure_from_the_learned_potential": {"lattice_angstrom": [[6.478, 0.0, 0.0], [-3.239, 5.61, 0.0], [-3.248, 1.862, 38.77]], "species": ["Pd", "Pd", "Pd", "Ge", "Ge", "Pd", "Pd", "Pd", "Ge", "O", "O", "O", "O", "Zn", "Zn", "Zn", "Zn", "O", "O", "O", "O", "Zn", "Zn", "Zn", "Zn", "O", "O", "O", "O", "Zn", "Zn", "Zn", "Zn", "O", "O", "O", "O", "Zn", "Zn", "Zn", "Zn", "O", "O", "O", "O", "Zn", "Zn", "Zn", "Zn", "O", "O", "O", "O", "Zn", "Zn", "Zn", "Zn", "O", "O", "O", "O", "Zn", "Zn", "Zn", "Zn", "O", "O", "O", "O", "Zn", "Zn", "Zn", "Zn", "O", "O", "O", "O", "Zn", "Zn", "Zn", "Zn", "Pd", "Pd", "Pd", "Ge", "Ge", "Ge", "Pd", "Pd", "Pd", "Ge", "Pd", "Pd", "Ge", "Pd", "Ge", "Pd", "Pd", "Pd", "Ge", "Pd", "Pd", "Ge", "Pd", "Ge", "Pd", "Pd", "Pd"], "cartesian_positions_angstrom": [[1.574, 5.605, -14.596], [0.84, 1.456, -14.595], [-2.39, 4.165, -14.591], [3.248, 1.872, -14.472], [0.008, 3.743, -14.397], [5.203, 2.173, -12.845], [2.006, 3.416, -12.843], [2.532, 0.034, -12.843], [-3.229, 5.612, -12.6], [3.241, 5.613, -10.72], [4.877, 2.764, -10.727], [1.648, 2.845, -10.725], [-0.045, 5.618, -10.724], [3.24, 1.872, -10.151], [1.536, 4.684, -10.106], [-1.582, 4.598, -10.105], [0.049, 1.941, -10.104], [3.24, 1.872, -8.148], [1.614, 4.69, -8.141], [-1.626, 4.665, -8.14], [0.015, 1.871, -8.14], [3.225, 0.011, -7.51], [1.635, 2.814, -7.51], [4.857, 2.789, -7.509], [3.239, 5.611, -7.51], [0.0, 0.002, -5.536], [4.86, 2.804, -5.536], [-0.003, 5.612, -5.536], [1.621, 2.81, -5.536], [1.617, 4.678, -4.906], [3.238, 1.871, -4.904], [-1.621, 4.672, -4.906], [0.003, 1.871, -4.906], [1.619, 4.675, -2.929], [3.239, 1.87, -2.929], [-1.619, 4.675, -2.929], [0.0, 1.87, -2.929], [0.0, 0.0, -2.296], [4.858, 2.805, -2.296], [0.0, 5.61, -2.296], [1.619, 2.805, -2.296], [0.0, 0.0, -0.316], [4.858, 2.805, -0.316], [0.0, 5.61, -0.316], [1.619, 2.805, -0.316], [1.619, 4.675, 0.316], [3.239, 1.87, 0.316], [-1.619, 4.675, 0.316], [0.0, 1.87, 0.316], [1.619, 4.675, 2.296], [3.239, 1.87, 2.296], [-1.619, 4.675, 2.296], [0.0, 1.87, 2.296], [0.0, 0.0, 2.929], [4.858, 2.805, 2.929], [0.0, 5.61, 2.929], [1.619, 2.805, 2.929], [-0.001, -0.001, 4.915], [4.86, 2.802, 4.912], [-0.004, 5.608, 4.912], [1.619, 2.807, 4.912], [1.615, 4.676, 5.527], [3.237, 1.868, 5.522], [-1.621, 4.67, 5.527], [0.002, 1.869, 5.527], [3.237, 1.867, 7.508], [-1.625, 4.66, 7.518], [1.609, 4.682, 7.518], [0.011, 1.87, 7.518], [6.475, -0.003, 8.104], [1.631, 2.81, 8.124], [4.856, 2.787, 8.124], [3.223, 0.005, 8.124], [3.234, 5.605, 10.104], [1.642, 2.839, 10.114], [4.874, 2.758, 10.114], [3.188, 0.001, 10.115], [0.036, 1.864, 10.743], [1.593, 4.704, 10.747], [-1.644, 4.636, 10.745], [3.234, 1.866, 10.898], [4.091, 0.414, 13.054], [1.551, 1.857, 13.052], [4.074, 3.335, 13.053], [3.238, 5.608, 13.234], [0.0, 3.739, 13.195], [3.238, 1.87, 14.9], [1.922, 4.094, 14.948], [-1.276, 5.226, 14.95], [-0.652, 1.894, 14.95], [-0.002, 3.738, 16.832], [1.559, 1.864, 16.79], [4.081, 0.415, 16.79], [3.238, 5.609, 16.817], [4.074, 3.325, 16.792], [3.238, 1.868, 18.643], [1.944, 4.105, 18.651], [-1.297, 5.239, 18.652], [-0.653, 1.864, 18.652], [-0.001, 3.736, 20.54], [1.548, 1.867, 20.493], [4.082, 0.402, 20.491], [3.238, 5.606, 20.54], [4.084, 3.33, 20.494], [3.239, 1.864, 22.322], [1.944, 4.108, 22.363], [-1.301, 5.233, 22.364], [-0.649, 1.858, 22.365]]}, "structure_relaxed_in_r2scan": {"lattice_angstrom": [[6.478, 0.0, 0.0], [-3.239, 5.61, 0.0], [-3.234, 1.879, 38.768]], "species": ["Pd", "Pd", "Pd", "Ge", "Ge", "Pd", "Pd", "Pd", "Ge", "O", "O", "O", "O", "Zn", "Zn", "Zn", "Zn", "O", "O", "O", "O", "Zn", "Zn", "Zn", "Zn", "O", "O", "O", "O", "Zn", "Zn", "Zn", "Zn", "O", "O", "O", "O", "Zn", "Zn", "Zn", "Zn", "O", "O", "O", "O", "Zn", "Zn", "Zn", "Zn", "O", "O", "O", "O", "Zn", "Zn", "Zn", "Zn", "O", "O", "O", "O", "Zn", "Zn", "Zn", "Zn", "O", "O", "O", "O", "Zn", "Zn", "Zn", "Zn", "O", "O", "O", "O", "Zn", "Zn", "Zn", "Zn", "Pd", "Pd", "Pd", "Ge", "Ge", "Ge", "Pd", "Pd", "Pd", "Ge", "Pd", "Pd", "Ge", "Pd", "Ge", "Pd", "Pd", "Pd", "Ge", "Pd", "Pd", "Ge", "Pd", "Ge", "Pd", "Pd", "Pd"], "cartesian_positions_angstrom": [[1.588, 5.598, -14.597], [0.842, 1.474, -14.63], [-2.41, 4.181, -14.592], [3.25, 1.875, -14.507], [-0.003, 3.753, -14.442], [5.241, 2.208, -12.871], [1.987, 3.396, -12.844], [2.535, 0.084, -12.87], [-3.225, 5.63, -12.61], [3.247, 5.619, -10.73], [4.866, 2.759, -10.722], [1.642, 2.843, -10.707], [-0.047, 5.606, -10.723], [3.234, 1.862, -10.141], [1.546, 4.69, -10.107], [-1.588, 4.596, -10.105], [0.038, 1.94, -10.099], [3.238, 1.868, -8.14], [1.617, 4.691, -8.138], [-1.629, 4.662, -8.137], [0.013, 1.869, -8.132], [3.226, 0.005, -7.51], [1.634, 2.815, -7.512], [4.856, 2.788, -7.508], [3.241, 5.611, -7.504], [-0.002, 0.002, -5.531], [4.857, 2.803, -5.532], [-0.006, 5.61, -5.534], [1.619, 2.81, -5.535], [1.615, 4.68, -4.906], [3.235, 1.871, -4.906], [-1.623, 4.673, -4.905], [0.001, 1.873, -4.906], [1.619, 4.675, -2.929], [3.239, 1.87, -2.929], [-1.619, 4.675, -2.929], [0.0, 1.87, -2.929], [0.0, 0.0, -2.296], [4.858, 2.805, -2.296], [0.0, 5.61, -2.296], [1.619, 2.805, -2.296], [0.0, 0.0, -0.316], [4.858, 2.805, -0.316], [0.0, 5.61, -0.316], [1.619, 2.805, -0.316], [1.619, 4.675, 0.316], [3.239, 1.87, 0.316], [-1.619, 4.675, 0.316], [0.0, 1.87, 0.316], [1.619, 4.675, 2.296], [3.239, 1.87, 2.296], [-1.619, 4.675, 2.296], [0.0, 1.87, 2.296], [0.0, 0.0, 2.929], [4.858, 2.805, 2.929], [0.0, 5.61, 2.929], [1.619, 2.805, 2.929], [-0.006, -0.005, 4.91], [4.856, 2.795, 4.908], [-0.01, 5.601, 4.907], [1.614, 2.806, 4.908], [1.61, 4.674, 5.533], [3.231, 1.863, 5.518], [-1.628, 4.665, 5.528], [-0.0, 1.865, 5.529], [3.225, 1.849, 7.496], [-1.637, 4.643, 7.511], [1.601, 4.676, 7.518], [0.011, 1.855, 7.513], [6.472, -0.016, 8.124], [1.628, 2.802, 8.13], [4.848, 2.766, 8.12], [3.208, -0.011, 8.138], [3.223, 5.587, 10.121], [1.64, 2.838, 10.118], [4.857, 2.698, 10.095], [3.139, -0.032, 10.12], [0.041, 1.856, 10.733], [1.562, 4.712, 10.754], [-1.677, 4.566, 10.774], [3.215, 1.838, 10.912], [4.108, 0.427, 13.064], [1.549, 1.865, 13.068], [4.078, 3.36, 13.06], [3.249, 5.591, 13.31], [-0.023, 3.75, 13.215], [3.258, 1.899, 14.905], [1.872, 4.108, 14.976], [-1.245, 5.252, 14.963], [-0.607, 1.884, 14.973], [0.014, 3.766, 16.878], [1.579, 1.885, 16.793], [4.099, 0.446, 16.791], [3.255, 5.634, 16.864], [4.093, 3.36, 16.77], [3.257, 1.894, 18.642], [1.949, 4.117, 18.642], [-1.276, 5.262, 18.644], [-0.643, 1.874, 18.639], [0.003, 3.753, 20.563], [1.562, 1.891, 20.472], [4.102, 0.428, 20.472], [3.254, 5.617, 20.578], [4.098, 3.356, 20.494], [3.257, 1.898, 22.311], [1.892, 4.096, 22.348], [-1.255, 5.289, 22.314], [-0.636, 1.823, 22.352]]}}], "notes_on_the_results": {"notes": ["at electron barriers under 0.37 eV the Fermi level is inside r²SCAN's own conduction band, whose electrons may hold the barrier up"]}, "run_times": ["structure search with the learned potential PET-MAD (108 atoms): 414 s on 16 vCPUs (Intel Xeon).", "r²SCAN relaxation in our DFT code (108 atoms): 97 s on 16 vCPUs (AMD EPYC).", "r²SCAN single point in our DFT code (108 atoms): 1,717 s on 16 vCPUs (Intel Xeon)."]}